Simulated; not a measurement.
{"formula": "Rb4La3BiS8", "space_group": "R-3m", "property": "spin–orbit splittings at the band edges", "method": {"name": "r²SCAN with spin–orbit coupling", "program": "dft", "known_error": "In our tests on 11 semiconductors with no atom heavier than tellurium, r²SCAN's split-off energies were typically 5% under the measured ones (in Carrier and Wei, arXiv:cond-mat/0403409), while its gaps are usually too narrow, and its spin splittings have had only one test against measurement (Sakano et al., arXiv:1205.3005)."}, "notes": ["The bands, and so the gap, were made self-consistent with spin–orbit coupling, with no atom moved.", "The crystal has an inversion, which with time reversal keeps every level twofold, so no band's spins are split.", "Coordinates of k are in the reciprocal axes of the conventional cell.", "The remaining notes are on the crystal's structure and ground state.", "Without spin–orbit coupling, the gap in r²SCAN+rVV10 of a compound of Pb, Bi or Po can be far wider than the real one, as it is in PbTe and Bi₂Te₃.", "With spin–orbit coupling a gap in r²SCAN+rVV10 is usually too narrow, so it needn't be nearer the real one than the gap without."], "structure": {"cell": {"a": 8.513, "c": 22.819}, "sites": [["Rb", "3a", 0, 0, 0], ["Rb", "9e", 0.5, 0, 0], ["La", "9d", 0.5, 0, 0.5], ["Bi", "3b", 0, 0, 0.5], ["S", "6c", 0, 0, 0.2339], ["S", "18h", 0.1647, 0.8353, 0.5672]], "relaxed_in": "r²SCAN+rVV10", "starting_structure": "a calculated one from the Alexandria database"}, "values": {"r²SCAN_gap_without_the_coupling_eV": 2.91, "r²SCAN_gap_with_the_coupling_eV": 2.5, "valence_top_at": "near k = (0.42, 0.17, 0.5)", "conduction_bottom_at": "zone-boundary point k = (0, 0, 1.5)", "valence_spin_splitting_meV": 0, "valence_spin_splitting_coefficient_α_eV_Å": 0, "conduction_spin_splitting_meV": 0, "conduction_spin_splitting_coefficient_α_eV_Å": 0}, "ground_state": {"method": "r²SCAN+rVV10", "program": "dft", "energy_above_hull_meV_per_atom": 0, "magnetic_order": "none"}, "notes_on_the_results": {"notes": ["Without the coupling, neither edge is a threefold level that lies clear of the other bands, so no split-off energy is given."]}, "run_times": {"this_property": ["r²SCAN single point, 2 runs (16 atoms): 10 s (25 k-points) and 22 s (108 k-points) on 4 vCPUs (Intel Xeon).", "r²SCAN single point with band energies (16 atoms, 25 k-points, bands at 36 k-points): 9 s on 16 vCPUs (Intel Xeon).", "r²SCAN single point with band energies (16 atoms, 25 k-points, bands at 24 k-points): 26 s on 4 vCPUs (Intel Xeon).", "r²SCAN+SOC single point with band energies (16 atoms, 25 k-points, with a search for the band edges over many further k-points): 24 s on 16 vCPUs (Intel Xeon).", "Together these used 13 vCPU-minutes."]}}